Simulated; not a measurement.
{"formula": "CsK2FeCl5", "space_group": "I4/mcm", "property": "effective masses", "method": {"name": "r²SCAN+U+rVV10 without spin–orbit coupling or phonons, as the bare bands' conductivity masses, averaged over each edge's carriers at 300 K", "program": "The DFT code and BoltzTraP2 26.3.1"}, "notes": ["A carrier's mass is the harmonic mean over directions.", "The distance to the next band is the least at one k-point, among the states within 0.1 eV of the edge.", "The moments are held in their order, which a real crystal may have lost at 300 K. Another order, even of nearly the same energy, can halve or double a heavy mass.", "Values are capped at 50 mₑ. A heavier mass is only rough, and the interpolation's noise can make it far too light.", "These masses can depend strongly on the U, and with the same U two codes differed by a quarter in one of our tests. Real carriers in such a crystal may hop as small polarons, which are left out.", "Coordinates of k are in the reciprocal axes of the conventional cell.", "The remaining notes are on the crystal's structure and ground state.", "In our tests on five chlorides and bromides, the gap in r²SCAN with a U was up to 1.5 eV too narrow.", "r²SCAN+U+rVV10 can choose the wrong magnetic order, or give one to a crystal that really has none."], "caution": "Some of these results are doubtful; see the notes after them.", "structure": {"cell": {"a": 8.519, "c": 14.246}, "sites": [["Cs", "4a", 0, 0, 0.25], ["K", "8h", 0.1626, 0.6626, 0], ["Fe", "4b", 0, 0.5, 0.25], ["Cl", "4c", 0, 0, 0], ["Cl", "16l", 0.1452, 0.6452, 0.3558]], "relaxed_in": "r²SCAN+U+rVV10 (U = 2.5 eV on Fe)", "starting_structure": "a calculated one from the Alexandria database"}, "values": {"electron_mass_mₑ": "over 50", "electron_masses_by_direction_mₑ": {"in the ab plane": "over 50", "along c": "over 50"}, "electron_density_of_states_mass_mₑ": 22, "effective_density_of_conduction_states_at_300_K_per_cm3": 2.6e+21, "conduction_bottom_at": "zone-boundary point k = (0, 0, 1)", "distance_to_the_next_conduction_band_of_its_spin_eV": 0.42, "hole_mass_mₑ": "over 50", "hole_masses_by_direction_mₑ": {"in the ab plane": 50, "along c": "over 50"}, "hole_density_of_states_mass_mₑ": 18, "effective_density_of_valence_states_at_300_K_per_cm3": 1.9e+21, "valence_top_at": "zone-boundary point k = (0.5, 0.5, 0)", "distance_to_the_next_valence_band_of_its_spin_eV": 0.58}, "ground_state": {"method": "r²SCAN+U+rVV10", "program": "dft", "energy_above_hull_meV_per_atom": 21, "magnetic_order": "antiferromagnetic"}, "notes_on_the_results": {"notes": ["Electrons, whose edge lies at the zone-boundary point k = (0, 0, 1): 810 mₑ in the ab plane and 1400 along c, with a harmonic mean of 940. Their density-of-states mass, with all bands and valleys, is 22.0 mₑ. At the edge's own wavevector, the next band of its spin lies 0.46 eV higher. Among the states within 0.1 eV of the edge, that vertical distance falls to about 0.42 eV.", "Holes, whose edge lies at the zone-boundary point k = (0.5, 0.5, 0): 49.6 mₑ in the ab plane and 73 along c, with a harmonic mean of 56. Their density-of-states mass, with all bands and valleys, is 18.2 mₑ. At the edge's own wavevector, the next band of its spin lies 0.71 eV lower. Among the states within 0.1 eV of the edge, that vertical distance falls to about 0.58 eV."], "on_the_method": {"known_error": "We have no test on magnets or on bands as narrow as its electrons' and holes', whose masses depend strongly on the functional and the U, and whose real carriers often hop as small polarons."}}, "run_times": {"this_property": ["r²SCAN+U+rVV10 single point with band energies, 4 runs (18 atoms, 75 k-points, spin-polarised): from 26 s (bands at 18 k-points) to 3.4 min (bands at 320 k-points) on 16 vCPUs (Intel Xeon), summing to 7.4 min.", "BoltzTraP2, band interpolation and Boltzmann transport (18 atoms, 8 bands, 18 irreducible k-points): 3 s on 4 vCPUs (AMD EPYC).", "Together these used 2.0 vCPU-hours."]}}